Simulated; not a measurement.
{"formula": "Er2CrS4", "space_group": "Pca2_1", "property": "orbital make-up of the electronic states", "method": {"name": "r²SCAN, with Löwdin's projections of the states", "program": "our DFT code", "known_error": "In our tests on 61 crystals, our DFT code and VASP agreed within 0.05 eV on a centre and 1 point on a share nine times in ten, but another choice of orbitals often changes a share by 10 to 60% of itself, and typically moves a centre by 0.1 eV, or by 0.3 for an early metal's d and 0.7 for a metal's p."}, "notes": ["Our DFT code projects the states on free atoms' orbitals, made orthogonal by Löwdin's method, and our own script averages over energy, so counts and shares are approximate.", "A shell's centre is the mean energy of the middle 80% of its filled states, over all its element's atoms, and its marks are the means around their 10% and 90% points. Its count includes its share of the bonds, so a formally empty shell has one too.", "Energies are from the valence-band top, and states are counted down to −17 eV. A shell may have gaps between its marks, so its centre is a mean and needn't be a level. Weight in a distant band can pull a mark far out, and the centre too.", "The shares of the highest filled and the lowest empty state are means over any states that are degenerate with them. Those within 0.3 eV can differ, since a flatter band nearby can outweigh that state.", "The rest of the states lies in shells that aren't named, such as most elements' outer s, or in no orbital, as between the atoms. Most metals' empty p shells aren't projected on, so their neighbours' counts and shares take in part of that weight.", "The d shell of Er is wide enough to take in part of the neighbours' states, so its weight in the filled states can be too high.", "The remaining notes are on the crystal's structure and ground state.", "Er is calculated as trivalent, with its 4f electrons held in the core, so their moment and levels are left out. Its PAW file is pslibrary's, regenerated with an added f projector that was set by agreement with VASP.", "r²SCAN can choose the wrong magnetic order, or give one to a crystal that really has none.", "r²SCAN puts the magnetic metals Cr, Fe and Co too low in energy beside many of their compounds, so this crystal's energy above the hull may be too high."], "caution": "The crystal's structure or ground state is in some doubt; see the notes after the results.", "values": {"filled_shells": {"Er 5d": {"electrons_per_atom": 1.8, "centre_eV": null, "lower_mark_eV": null, "upper_mark_eV": -2.6}, "Cr 3d": {"electrons_per_atom": 4.7, "centre_eV": -2.09, "lower_mark_eV": -4.7, "upper_mark_eV": -0.6}, "S 3p": {"electrons_per_atom": 4.8, "centre_eV": -3.86, "lower_mark_eV": -5.5, "upper_mark_eV": -2.3}}, "shares_within_0.3_eV_of_the_valence_band_top_percent": {"Cr 3d": 64, "S 3p": 21, "Er 5d": 5, "the rest": 10}, "shares_within_0.3_eV_of_the_conduction_band_bottom_percent": {"Er 5d": 61, "Cr 3d": 22, "S 3p": 8, "the rest": 8}, "shares_of_the_highest_filled_state_percent": {"Cr 3d": 61, "S 3p": 23, "Er 5d": 5, "the rest": 11}, "shares_of_the_lowest_empty_state_percent": {"Er 5d": 67, "Cr 3d": 19, "S 3p": 5, "the rest": 9}}, "structure": {"cell": {"a": 12.497, "b": 7.452, "c": 12.477}, "sites": [["Er", "4a", 0.1076, 0.1132, 0], ["Er", "4a", 0.1286, 0.6146, 0.3608], ["Er", "4a", 0.1343, 0.8649, 0.6963], ["Er", "4a", 0.135, 0.3649, 0.693], ["Cr", "4a", 0.11, 0.6149, 0.9932], ["Cr", "4a", 0.1272, 0.1166, 0.3637], ["S", "4a", 0.0087, 0.1166, 0.8081], ["S", "4a", 0.0287, 0.6151, 0.5551], ["S", "4a", 0.0266, 0.6173, 0.8171], ["S", "4a", 0.0513, 0.1168, 0.5476], ["S", "4a", 0.2095, 0.1138, 0.1873], ["S", "4a", 0.2116, 0.6157, 0.1638], ["S", "4a", 0.2253, 0.8543, 0.9146], ["S", "4a", 0.2386, 0.3508, 0.9081]], "relaxed_in": "r²SCAN", "starting_structure": "a measured one from the Crystallography Open Database"}, "ground_state": {"method": "r²SCAN", "program": "our DFT code", "energy_above_hull_meV_per_atom": 24, "magnetic_order_without_4f_moments": "antiferromagnetic"}, "notes_on_the_results": {"notes": ["Part of Er 5d lies far down, among the s bands, which pull its lower mark down to −13.5 eV, and can pull its centre too, which comes out at −5.32 eV, so neither is given as a value.", "The remaining notes are on the crystal's structure and ground state.", "Calculated moments can open a gap as narrow as this crystal's in one that is really a metal, as r²SCAN's do in TaSe₂, though a real gap may also be wider."]}, "run_times": {"this_property": ["Our DFT code, r²SCAN single point with density of states (56 atoms, 36 k-points, 200-point k-mesh for the density of states, spin-polarised): 38 min on 16 vCPUs (Intel Xeon)."]}}